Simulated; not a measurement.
{"formula": "CuAlGeTe4", "space_group": "I-4", "property": "dielectric response", "method": {"name": "r²SCAN perturbation theory for the field, and r²SCAN+rVV10 finite displacements for the vibrations, at 0 K", "program": "dft", "known_error": "In our tests against measurements, in r²SCAN, electronic permittivities over 5, in transition metals' compounds, were typically 16% too high (12 crystals), and static ones under 20 in those compounds were 13% off (10, mostly measured at room temperature)."}, "notes": ["In our tests on crystals that have gaps under 1.5 eV and no Pb or Bi, the electronic permittivity was up to 40% off.", "Our six compounds of Cu had electronic permittivities 15 to 38% too high.", "The indices and the reflectance, at normal incidence, hold well below the gap and above the vibrations, and the polarisability is by Clausius and Mossotti's relation. A single permittivity is a mean over directions, and the single index and the reflectance follow from the mean electronic permittivity. The principal indices are listed lowest first, and the birefringence is their spread.", "Tensors have x along a and y in the plane of a and b, and a Born tensor is that of the atom at its site's listed position, with a row for each direction of the field.", "The listed frequencies are harmonic, at Γ and transverse, with each degenerate set given once. Stability away from Γ wasn't calculated.", "The static permittivity is for a cell that keeps its shape, so it leaves out any part from a piezoelectric strain.", "The remaining notes are on the crystal's structure and ground state.", "r²SCAN+rVV10 puts Cu's and Ag's filled d levels too high, so such a compound's gap is typically 0.6 to 1.1 eV too narrow, and can close.", "With spin–orbit coupling a gap in r²SCAN+rVV10 is usually too narrow, so it needn't be nearer the real one than the gap without."], "caution": "Some of these results are doubtful; see the notes after them.", "values": {"static_permittivity": 13.8, "electronic_permittivity": 11.9, "ionic_permittivity": 1.87, "refractive_index": 3.46, "principal_refractive_indices": [3.42, 3.474, 3.474], "birefringence": 0.054, "reflectance_below_the_gap": 0.304, "electronic_polarisability_Å3_per_formula_unit": 38.2, "static_permittivity_tensor": [[13.6, 0, 0], [0, 13.6, 0], [0, 0, 14.3]], "electronic_permittivity_tensor": [[12.1, 0, 0], [0, 12.1, 0], [0, 0, 11.7]], "born_charges_e": [{"site": "Cu", "mean": 0.63, "tensor": [[0.5, -0.02, 0], [0.02, 0.5, 0], [0, 0, 0.88]]}, {"site": "Al", "mean": 2.43, "tensor": [[2.25, 0.58, 0], [-0.58, 2.25, 0], [0, 0, 2.8]]}, {"site": "Ge", "mean": 2.38, "tensor": [[2.31, -0.35, 0], [0.35, 2.31, 0], [0, 0, 2.5]]}, {"site": "Te", "mean": -1.36, "tensor": [[-0.88, -0.2, 0.3], [-0.09, -1.66, -0.46], [0.66, -0.29, -1.55]]}], "infrared_active_frequencies_cm-1": [60, 79, 82, 107, 152, 159, 214, 224, 281, 317], "permittivity_that_each_adds": [0.17, 0.2, 0.05, 0.01, 0.06, 0.13, 0.34, 0.3, 0.24, 0.36], "other_optical_frequencies_cm-1": [108, 132, 148], "highest_polar_longitudinal_frequency_cm-1": 325}, "structure": {"cell": {"a": 5.917, "c": 11.634}, "sites": [["Cu", "2a", 0, 0, 0], ["Al", "2c", 0, 0.5, 0.25], ["Ge", "2b", 0, 0, 0.5], ["Te", "8g", 0.2287, 0.2659, 0.8679]], "relaxed_in": "r²SCAN+rVV10", "starting_structure": "a calculated one, made by putting other elements into a structure from the Materials Project or the Crystallography Open Database and relaxing it with the learned potential PET-OMat"}, "ground_state": {"method": "r²SCAN+rVV10", "program": "dft", "energy_above_hull_meV_per_atom": 0, "magnetic_order": "none"}, "notes_on_the_results": {"notes": ["The least direct gap is only 0.84 eV in r²SCAN+rVV10, whose gaps are usually too narrow, so the electronic permittivity and the figures that grow with it may be too large. In our tests r²SCAN's ε∞ was 7% above measurement in GaAs, but 29% in Cu₂O, whose band edge has d states.", "Of the 1.87 that the ions add to the mean permittivity, 0.36 comes from the vibration at 317 cm⁻¹ (kinetic energy 88% Al and 12% Te), 0.34 from that at 214 cm⁻¹ (71% Ge and 29% Te) and 0.30 from that at 224 cm⁻¹ (66% Ge and 31% Te). The lowest vibration that adds 0.1 or more is at 60 cm⁻¹ (78% Te and 15% Cu), and adds 0.17. The polar vibrations' mean frequency, weighted by what each adds and taken over inverse squares, is 127 cm⁻¹.", "The lowest optical vibration's kinetic energy is 78% Te and 15% Cu, and the highest one's 88% Al and 12% Te.", "Spin–orbit coupling more than halves the gap in r²SCAN+rVV10, so these values, which leave it out, may be far off."]}, "run_times": {"this_property": ["r²SCAN+rVV10 finite-difference Γ-point phonons with their ground state (7 atoms, 128 k-points): 49 s on 16 vCPUs (AMD EPYC).", "r²SCAN DFPT permittivity and Born charges with their ground state (7 atoms, 128 k-points, 432-point k-mesh for the density and further k-points of its own for the field's response): 2.3 min on 4 vCPUs (AMD EPYC 9R45).", "Together these used 22 vCPU-minutes."]}}